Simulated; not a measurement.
{"material": "amorphous Ga₀.₈Ta₀.₂O₁.₇ on InAs", "family": "amorphous insulators on silicon, germanium and other cubic channels", "design": {"channel": "InAs", "host": "Ga", "guest": "Ta", "share": 0.2, "nitrogen": 0}, "what": "one periodic stack of amorphous Ga₀.₈Ta₀.₂O₁.₇ and InAs(001), with two interfaces", "formula": "Ga51In48Ta13As40O121", "method": "A stack is periodic, with two abrupt interfaces on InAs(001), and has no native oxide, interlayer, hydrogen or fixed charge. Both of the channel's faces end in In. The insulator has just enough extra anions to take the electrons of the faces' cut bonds. The insulator was melted and quenched between the faces by the learned potential PET-MAD, with every mass set to 25 u, under restraints that keep the channel whole, its back bonds free of anions, the anions apart and the film unpolarised. Then r²SCAN relaxed it for up to about eight steps at one k-point, with the channel's inner planes held, and lined up the two sides by the potentials at their atoms. The insulator's edges are medians over 6 cells of the glass alone, which PET-MAD quenched and r²SCAN relaxed. They are from PBE0 with 1/ε∞ of exact exchange, in one snapshot of PET-MAD's zero-point and 300 K vibrations. The channel's edges are HSE06's at r²SCAN's lattice, with the valence edge raised as spin–orbit coupling raises r²SCAN's. The code is our DFT code, but for the channel's lattice and spin–orbit shift and the glass's ε∞, which are VASP's.", "check_against_measurements": {"summary": "This method failed its check, against internal photoemission from one group on 12 channels and photoemission from seven groups on silicon. Between channels, a change in the insulator's conduction edge over the channel's valence edge was 0.68 eV off (root mean square), where 0.5 was allowed and predicting no change gives 0.70. A change of insulator was 0.69 eV off for electrons, against 0.64, and 0.87 for holes, against 0.92. Without silica, both were about twice as far off as predicting no change. Against internal photoemission, the conduction edges of insulators other than silica lay 0.5 eV too low on silicon, on average, and 0.5 eV too high on germanium. Barriers for holes were 0.7 eV too high on average, and Al₂O₃'s and HfO₂'s on silicon 0.9 to 2.3 eV too high. Nine of the alloy channels weren't compared, SiGe among them. The channel's gap, which the barrier for electrons subtracts, is unchecked, as are the density, the permittivity and the bonds.", "properties": {}}, "caveats": ["The potential feels no long-range field, and it sets where the ions near the interface end up, and so the interface's dipole. Melting eight pairs again in r²SCAN moved their mean barriers by up to 0.7 eV, and the standard errors leave that out.", "A stack has a gap if r²SCAN gives it over 0.3 eV at its one k-point. The others are averaged in, and the mean is unsound if they are the majority.", "By our own rule, a cell is partly crystallised if its cations' strongest Bragg peak is over half a perfect crystal's. Glassy ones have 0.15 to 0.4 of it, and some lie between.", "The hybrid's gaps of these glasses can miss those of real films by about 2 eV either way. Silica's is 9.9 eV against a measured 8.9 (Afanas'ev and Stesmans, 2000)."], "this_stack": {"electron_barrier_ev": 2.268, "hole_barrier_ev": 2.97, "r2scan_gap_at_one_k_point_ev": 1.14}, "mean_of_all_stacks": {"electron_barrier_ev": 2.05, "hole_barrier_ev": 3.192, "percent_with_a_gap": 100.0}, "partly_crystallised": false, "strongest_bragg_peak_of_the_cations": 0.155, "mean_atom_of_the_channel_faces": {"bonds_to_insulator_anions": 2.438, "bonds_to_insulator_cations": 0.438, "bonds_along_the_face": 0.0, "share_with_under_four_bonds": 0.062}, "largest_force_left_ev_angstrom": 0.147, "quench_ps": 14.4, "structure_from_learned_potential": {"lattice_angstrom": [[12.219, 0.0, 0.0], [0.0, 12.219, 0.0], [0.0, 0.0, 34.23]], "sites_fractional": [["In", 0.0155, 0.0106, 0.4348], ["In", 0.2408, 0.2503, 0.4389], ["In", 0.9656, 0.4944, 0.4414], ["In", 0.2596, 0.7562, 0.4559], ["In", 0.4994, 0.9986, 0.4415], ["In", 0.7531, 0.2399, 0.4587], ["In", 0.4908, 0.4788, 0.4376], ["In", 0.7785, 0.7955, 0.4519], ["As", 0.1143, 0.3842, 0.4011], ["As", 0.3746, 0.1271, 0.3991], ["As", 0.1367, 0.8648, 0.4016], ["As", 0.3753, 0.634, 0.4049], ["As", 0.6368, 0.3613, 0.4027], ["As", 0.8729, 0.1375, 0.4013], ["As", 0.6333, 0.8784, 0.4012], ["As", 0.8661, 0.6448, 0.402], ["In", 0.9986, 0.2516, 0.3557], ["In", 0.2504, 0.9971, 0.3567], ["In", 0.0026, 0.7521, 0.3566], ["In", 0.2528, 0.5064, 0.3583], ["In", 0.5041, 0.2531, 0.3566], ["In", 0.7545, 0.0067, 0.3571], ["In", 0.5035, 0.7519, 0.358], ["In", 0.7478, 0.5013, 0.3585], ["As", 0.125, 0.125, 0.3123], ["As", 0.375, 0.375, 0.3123], ["As", 0.125, 0.625, 0.3123], ["As", 0.375, 0.875, 0.3123], ["As", 0.625, 0.125, 0.3123], ["As", 0.875, 0.375, 0.3123], ["As", 0.625, 0.625, 0.3123], ["As", 0.875, 0.875, 0.3123], ["In", 0.0, 0.0, 0.2677], ["In", 0.25, 0.25, 0.2677], ["In", 0.0, 0.5, 0.2677], ["In", 0.25, 0.75, 0.2677], ["In", 0.5, 0.0, 0.2677], ["In", 0.75, 0.25, 0.2677], ["In", 0.5, 0.5, 0.2677], ["In", 0.75, 0.75, 0.2677], ["As", 0.125, 0.375, 0.2231], ["As", 0.375, 0.125, 0.2231], ["As", 0.125, 0.875, 0.2231], ["As", 0.375, 0.625, 0.2231], ["As", 0.625, 0.375, 0.2231], ["As", 0.875, 0.125, 0.2231], ["As", 0.625, 0.875, 0.2231], ["As", 0.875, 0.625, 0.2231], ["In", 0.0, 0.25, 0.1785], ["In", 0.25, 0.0, 0.1785], ["In", 0.0, 0.75, 0.1785], ["In", 0.25, 0.5, 0.1785], ["In", 0.5, 0.25, 0.1785], ["In", 0.75, 0.0, 0.1785], ["In", 0.5, 0.75, 0.1785], ["In", 0.75, 0.5, 0.1785], ["As", 0.125, 0.125, 0.1339], ["As", 0.375, 0.375, 0.1339], ["As", 0.125, 0.625, 0.1339], ["As", 0.375, 0.875, 0.1339], ["As", 0.625, 0.125, 0.1339], ["As", 0.875, 0.375, 0.1339], ["As", 0.625, 0.625, 0.1339], ["As", 0.875, 0.875, 0.1339], ["In", 0.992, 0.0131, 0.0907], ["In", 0.2468, 0.2529, 0.089], ["In", 0.002, 0.4995, 0.0902], ["In", 0.2482, 0.752, 0.09], ["In", 0.4996, 0.0041, 0.0874], ["In", 0.7485, 0.2495, 0.0886], ["In", 0.4923, 0.5092, 0.0901], ["In", 0.7411, 0.7573, 0.0907], ["As", 0.1201, 0.3756, 0.0449], ["As", 0.3739, 0.1335, 0.0431], ["As", 0.1184, 0.8849, 0.0513], ["As", 0.3682, 0.6296, 0.043], ["As", 0.6204, 0.3821, 0.0494], ["As", 0.8783, 0.135, 0.0389], ["As", 0.6173, 0.8701, 0.0401], ["As", 0.871, 0.6301, 0.0515], ["In", 0.9966, 0.2725, 0.9911], ["In", 0.2593, 0.9846, 0.0065], ["In", 0.9918, 0.7554, 0.0093], ["In", 0.2473, 0.4937, 0.0005], ["In", 0.4821, 0.2838, 0.0029], ["In", 0.787, 0.9626, 0.008], ["In", 0.4948, 0.7366, 0.9933], ["In", 0.7465, 0.5064, 0.0082], ["Ga", 0.1245, 0.2056, 0.8362], ["O", 0.4551, 0.7821, 0.8573], ["O", 0.0274, 0.0229, 0.5364], ["O", 0.4706, 0.2874, 0.5331], ["O", 0.1453, 0.7591, 0.9781], ["O", 0.4388, 0.2634, 0.7652], ["O", 0.785, 0.3885, 0.8653], ["O", 0.8645, 0.1598, 0.5012], ["Ta", 0.6513, 0.6127, 0.9235], ["Ga", 0.3094, 0.4866, 0.8402], ["Ga", 0.4296, 0.0335, 0.7021], ["O", 0.0088, 0.788, 0.5428], ["O", 0.6346, 0.6195, 0.9822], ["O", 0.34, 0.916, 0.8093], ["O", 0.4978, 0.6486, 0.7197], ["Ta", 0.9263, 0.4884, 0.9382], ["O", 0.8795, 0.7638, 0.6473], ["O", 0.0126, 0.0942, 0.909], ["O", 0.0126, 0.9263, 0.7682], ["O", 0.8466, 0.7615, 0.7579], ["O", 0.0115, 0.7604, 0.9083], ["O", 0.8612, 0.5741, 0.8259], ["Ga", 0.1799, 0.0634, 0.6644], ["Ga", 0.2196, 0.722, 0.7189], ["O", 0.4778, 0.1948, 0.6179], ["O", 0.5234, 0.434, 0.7412], ["O", 0.7768, 0.5161, 0.9386], ["O", 0.3392, 0.7519, 0.5156], ["Ta", 0.0555, 0.6475, 0.5313], ["O", 0.6346, 0.1077, 0.467], ["O", 0.6692, 0.8613, 0.5999], ["Ga", 0.5796, 0.2955, 0.92], ["O", 0.3644, 0.3765, 0.4556], ["O", 0.3392, 0.5721, 0.6053], ["O", 0.1877, 0.6379, 0.5604], ["Ga", 0.8922, 0.0132, 0.5121], ["O", 0.5979, 0.3874, 0.8242], ["O", 0.3545, 0.4813, 0.5375], ["O", 0.1389, 0.2038, 0.9718], ["Ga", 0.5986, 0.1837, 0.6525], ["Ga", 0.69, 0.5025, 0.5977], ["O", 0.1145, 0.0836, 0.7134], ["Ga", 0.1429, 0.299, 0.6023], ["O", 0.9481, 0.5106, 0.6506], ["O", 0.5525, 0.5001, 0.4951], ["Ga", 0.4725, 0.3887, 0.7929], ["O", 0.1681, 0.4582, 0.6568], ["Ga", 0.3533, 0.3567, 0.5079], ["O", 0.656, 0.5841, 0.8675], ["Ga", 0.9483, 0.4303, 0.5995], ["Ga", 0.9591, 0.0581, 0.7858], ["Ta", 0.9135, 0.0552, 0.8711], ["Ta", 0.0204, 0.5345, 0.8257], ["O", 0.594, 0.0838, 0.563], ["O", 0.186, 0.8947, 0.5975], ["Ta", 0.7021, 0.2712, 0.8355], ["O", 0.11, 0.4387, 0.5829], ["Ga", 0.3887, 0.6017, 0.7537], ["Ga", 0.0985, 0.9004, 0.5553], ["O", 0.7851, 0.3688, 0.792], ["O", 0.0426, 0.6781, 0.8079], ["O", 0.3112, 0.3254, 0.602], ["O", 0.6892, 0.7955, 0.6902], ["O", 0.9952, 0.6111, 0.9611], ["O", 0.2967, 0.7444, 0.6706], ["O", 0.3486, 0.0811, 0.5397], ["Ga", 0.316, 0.896, 0.9313], ["O", 0.8787, 0.9686, 0.6105], ["Ga", 0.4013, 0.4396, 0.5889], ["O", 0.17, 0.5236, 0.8401], ["O", 0.9722, 0.1998, 0.7652], ["O", 0.9566, 0.5875, 0.5771], ["O", 0.7346, 0.6344, 0.6112], ["O", 0.6928, 0.7305, 0.4964], ["Ga", 0.3469, 0.889, 0.7566], ["O", 0.4213, 0.2937, 0.9111], ["O", 0.6954, 0.9537, 0.7546], ["O", 0.3543, 0.9036, 0.4639], ["O", 0.6857, 0.1626, 0.7986], ["O", 0.3763, 0.8686, 0.9797], ["Ta", 0.4458, 0.9337, 0.8468], ["O", 0.4273, 0.8776, 0.5717], ["O", 0.8911, 0.9434, 0.7], ["Ga", 0.454, 0.7583, 0.683], ["O", 0.6187, 0.2202, 0.8769], ["O", 0.9029, 0.3676, 0.5516], ["O", 0.4562, 0.886, 0.7132], ["O", 0.3316, 0.0649, 0.6632], ["O", 0.5345, 0.7382, 0.6394], ["Ga", 0.6167, 0.5522, 0.7293], ["O", 0.1337, 0.1921, 0.5631], ["Ga", 0.4645, 0.1602, 0.5641], ["Ga", 0.9923, 0.763, 0.7694], ["O", 0.2702, 0.5529, 0.7246], ["Ta", 0.7242, 0.5145, 0.8236], ["Ta", 0.7806, 0.862, 0.725], ["O", 0.4033, 0.1156, 0.8358], ["O", 0.6749, 0.0617, 0.6428], ["O", 0.1063, 0.6756, 0.6336], ["Ga", 0.1515, 0.1276, 0.9274], ["Ga", 0.1145, 0.21, 0.7427], ["Ta", 0.1311, 0.6856, 0.933], ["Ta", 0.7399, 0.0183, 0.5954], ["Ga", 0.3611, 0.2263, 0.8687], ["O", 0.1313, 0.6727, 0.4844], ["O", 0.8962, 0.9201, 0.4695], ["O", 0.9563, 0.3312, 0.9286], ["O", 0.3574, 0.345, 0.834], ["Ga", 0.4174, 0.4433, 0.9255], ["O", 0.57, 0.4523, 0.9245], ["O", 0.9532, 0.5561, 0.5003], ["Ga", 0.2533, 0.423, 0.6981], ["O", 0.0037, 0.3085, 0.6296], ["Ga", 0.5361, 0.7891, 0.5884], ["O", 0.2697, 0.7571, 0.911], ["O", 0.6012, 0.2331, 0.966], ["O", 0.2304, 0.889, 0.7231], ["Ga", 0.6181, 0.6241, 0.5185], ["O", 0.035, 0.3227, 0.8427], ["Ga", 0.6371, 0.04, 0.514], ["O", 0.838, 0.1896, 0.8656], ["Ga", 0.1885, 0.801, 0.6372], ["Ga", 0.0256, 0.3921, 0.6746], ["Ga", 0.1831, 0.5492, 0.6112], ["O", 0.7174, 0.5349, 0.6932], ["O", 0.5207, 0.1507, 0.6983], ["O", 0.3194, 0.7338, 0.7606], ["O", 0.249, 0.2494, 0.5012], ["O", 0.3987, 0.9717, 0.8972], ["O", 0.8413, 0.3966, 0.4666], ["O", 0.555, 0.4343, 0.5845], ["O", 0.5042, 0.6847, 0.9314], ["O", 0.7614, 0.9774, 0.5364], ["O", 0.0013, 0.4533, 0.7804], ["O", 0.0708, 0.7535, 0.7236], ["O", 0.1906, 0.197, 0.6412], ["O", 0.7014, 0.2971, 0.5183], ["O", 0.8853, 0.8571, 0.9755], ["O", 0.8918, 0.3606, 0.706], ["O", 0.7494, 0.7289, 0.9204], ["O", 0.2119, 0.9474, 0.5215], ["Ga", 0.5025, 0.3006, 0.7143], ["Ga", 0.3476, 0.6337, 0.5508], ["Ga", 0.7053, 0.7528, 0.639], ["O", 0.5176, 0.9518, 0.5027], ["Ga", 0.7663, 0.4055, 0.6746], ["O", 0.3688, 0.0461, 0.7509], ["O", 0.8458, 0.9391, 0.8957], ["Ga", 0.8751, 0.8121, 0.9226], ["O", 0.2142, 0.1872, 0.8806], ["Ta", 0.372, 0.9117, 0.5219], ["Ta", 0.1828, 0.1129, 0.5216], ["O", 0.9017, 0.4219, 0.9909], ["O", 0.8445, 0.0094, 0.8173], ["O", 0.1224, 0.1139, 0.4693], ["O", 0.7168, 0.5149, 0.5417], ["O", 0.5142, 0.6666, 0.5561], ["O", 0.4049, 0.5277, 0.8001], ["O", 0.2125, 0.9974, 0.9468], ["Ga", 0.8251, 0.2414, 0.5447], ["Ga", 0.904, 0.3499, 0.76], ["O", 0.1977, 0.5489, 0.9453], ["O", 0.7822, 0.4021, 0.6201], ["O", 0.3678, 0.3251, 0.686], ["O", 0.128, 0.3381, 0.716], ["O", 0.6631, 0.5793, 0.7802], ["O", 0.6353, 0.3122, 0.6787], ["Ga", 0.5902, 0.3891, 0.5315], ["Ga", 0.9217, 0.3253, 0.8761], ["Ga", 0.3551, 0.1536, 0.7863], ["Ga", 0.3995, 0.6896, 0.8923], ["Ga", 0.8408, 0.4616, 0.5154], ["Ga", 0.9523, 0.646, 0.6276], ["O", 0.9777, 0.5091, 0.8852], ["O", 0.7962, 0.1584, 0.5858], ["O", 0.3846, 0.4143, 0.977], ["O", 0.5914, 0.9609, 0.8333], ["O", 0.0369, 0.0773, 0.8333], ["Ga", 0.6964, 0.015, 0.8024], ["O", 0.0911, 0.9233, 0.6637], ["Ga", 0.0885, 0.9267, 0.7214], ["O", 0.3701, 0.5411, 0.887], ["Ga", 0.9399, 0.9006, 0.6508], ["Ga", 0.3433, 0.2242, 0.6432], ["O", 0.202, 0.1954, 0.7886]]}, "structure_after_r2scan": {"lattice_angstrom": [[12.219, 0.0, 0.0], [0.0, 12.219, 0.0], [0.0, 0.0, 34.23]], "sites_fractional": [["In", 0.0107, 0.9977, 0.4343], ["In", 0.2346, 0.2354, 0.4383], ["In", 0.9619, 0.4804, 0.4406], ["In", 0.2525, 0.7435, 0.4561], ["In", 0.4949, 0.9846, 0.4406], ["In", 0.7509, 0.2234, 0.4574], ["In", 0.4851, 0.4647, 0.437], ["In", 0.775, 0.7795, 0.4516], ["As", 0.1136, 0.3759, 0.4012], ["As", 0.3732, 0.118, 0.3989], ["As", 0.1351, 0.8564, 0.4011], ["As", 0.373, 0.6244, 0.4053], ["As", 0.6355, 0.3532, 0.4022], ["As", 0.8721, 0.1278, 0.4004], ["As", 0.6325, 0.8678, 0.4007], ["As", 0.8655, 0.6342, 0.4015], ["In", 0.9955, 0.2477, 0.3558], ["In", 0.2462, 0.9927, 0.3567], ["In", 0.9988, 0.7476, 0.3568], ["In", 0.2496, 0.5019, 0.3585], ["In", 0.4998, 0.2485, 0.3568], ["In", 0.7494, 0.0004, 0.357], ["In", 0.4987, 0.7461, 0.3584], ["In", 0.7435, 0.4964, 0.3585], ["As", 0.125, 0.125, 0.3123], ["As", 0.375, 0.375, 0.3123], ["As", 0.125, 0.625, 0.3123], ["As", 0.375, 0.875, 0.3123], ["As", 0.625, 0.125, 0.3123], ["As", 0.875, 0.375, 0.3123], ["As", 0.625, 0.625, 0.3123], ["As", 0.875, 0.875, 0.3123], ["In", 0.0, 0.0, 0.2677], ["In", 0.25, 0.25, 0.2677], ["In", 0.0, 0.5, 0.2677], ["In", 0.25, 0.75, 0.2677], ["In", 0.5, 0.0, 0.2677], ["In", 0.75, 0.25, 0.2677], ["In", 0.5, 0.5, 0.2677], ["In", 0.75, 0.75, 0.2677], ["As", 0.125, 0.375, 0.2231], ["As", 0.375, 0.125, 0.2231], ["As", 0.125, 0.875, 0.2231], ["As", 0.375, 0.625, 0.2231], ["As", 0.625, 0.375, 0.2231], ["As", 0.875, 0.125, 0.2231], ["As", 0.625, 0.875, 0.2231], ["As", 0.875, 0.625, 0.2231], ["In", 0.0, 0.25, 0.1785], ["In", 0.25, 0.0, 0.1785], ["In", 0.0, 0.75, 0.1785], ["In", 0.25, 0.5, 0.1785], ["In", 0.5, 0.25, 0.1785], ["In", 0.75, 0.0, 0.1785], ["In", 0.5, 0.75, 0.1785], ["In", 0.75, 0.5, 0.1785], ["As", 0.125, 0.125, 0.1339], ["As", 0.375, 0.375, 0.1339], ["As", 0.125, 0.625, 0.1339], ["As", 0.375, 0.875, 0.1339], ["As", 0.625, 0.125, 0.1339], ["As", 0.875, 0.375, 0.1339], ["As", 0.625, 0.625, 0.1339], ["As", 0.875, 0.875, 0.1339], ["In", 0.9919, 0.0121, 0.091], ["In", 0.2485, 0.2503, 0.0891], ["In", 0.0011, 0.5001, 0.0895], ["In", 0.2496, 0.7509, 0.0898], ["In", 0.5023, 0.9992, 0.0879], ["In", 0.7506, 0.2481, 0.0892], ["In", 0.4969, 0.5055, 0.09], ["In", 0.7462, 0.7511, 0.0891], ["As", 0.1202, 0.3718, 0.0452], ["As", 0.3793, 0.13, 0.0437], ["As", 0.1296, 0.8946, 0.0508], ["As", 0.3753, 0.6303, 0.0445], ["As", 0.6258, 0.3791, 0.0489], ["As", 0.875, 0.1286, 0.0393], ["As", 0.614, 0.8625, 0.0395], ["As", 0.8757, 0.6275, 0.0461], ["In", 0.998, 0.2604, 0.9941], ["In", 0.2675, 0.989, 0.0032], ["In", 0.9987, 0.7716, 0.0124], ["In", 0.2627, 0.4837, 0.0061], ["In", 0.4931, 0.2727, 0.0031], ["In", 0.7792, 0.9595, 0.0074], ["In", 0.4936, 0.7299, 0.9901], ["In", 0.7453, 0.5018, 0.0043], ["Ga", 0.1132, 0.1861, 0.8343], ["O", 0.4398, 0.7682, 0.8527], ["O", 0.0269, 0.0019, 0.5336], ["O", 0.4678, 0.2644, 0.5311], ["O", 0.1447, 0.7061, 0.9868], ["O", 0.4284, 0.2418, 0.7628], ["O", 0.7645, 0.368, 0.8629], ["O", 0.8628, 0.1409, 0.5], ["Ta", 0.6447, 0.6, 0.9208], ["Ga", 0.3018, 0.4694, 0.8376], ["Ga", 0.4173, 0.0134, 0.701], ["O", 0.0032, 0.769, 0.5438], ["O", 0.628, 0.6124, 0.9799], ["O", 0.3218, 0.9021, 0.8069], ["O", 0.4855, 0.6297, 0.7176], ["Ta", 0.9217, 0.4541, 0.9339], ["O", 0.8722, 0.7396, 0.6418], ["O", 0.0032, 0.0819, 0.9066], ["O", 0.0015, 0.9002, 0.7674], ["O", 0.8399, 0.7366, 0.758], ["O", 0.0109, 0.7261, 0.9212], ["O", 0.8521, 0.545, 0.8191], ["Ga", 0.1719, 0.0413, 0.6631], ["Ga", 0.2051, 0.7007, 0.7162], ["O", 0.47, 0.1719, 0.617], ["O", 0.5138, 0.4123, 0.7377], ["O", 0.774, 0.5075, 0.9383], ["O", 0.3319, 0.7338, 0.5146], ["Ta", 0.0483, 0.629, 0.5304], ["O", 0.6324, 0.0928, 0.4654], ["O", 0.6672, 0.8443, 0.599], ["Ga", 0.5557, 0.2969, 0.9168], ["O", 0.3595, 0.3608, 0.4543], ["O", 0.333, 0.5513, 0.6039], ["O", 0.1818, 0.6124, 0.5575], ["Ga", 0.8886, 0.9947, 0.5116], ["O", 0.5853, 0.3718, 0.82], ["O", 0.3502, 0.4609, 0.5362], ["O", 0.1328, 0.1911, 0.9699], ["Ga", 0.5904, 0.1597, 0.6516], ["Ga", 0.6807, 0.4848, 0.5968], ["O", 0.0977, 0.0598, 0.7101], ["Ga", 0.135, 0.2777, 0.6013], ["O", 0.9431, 0.4902, 0.6496], ["O", 0.5482, 0.4775, 0.4941], ["Ga", 0.4598, 0.3698, 0.7894], ["O", 0.1607, 0.4339, 0.6546], ["Ga", 0.3516, 0.337, 0.5066], ["O", 0.6533, 0.5698, 0.865], ["Ga", 0.9414, 0.4102, 0.598], ["Ga", 0.9494, 0.0327, 0.7847], ["Ta", 0.9038, 0.0372, 0.8696], ["Ta", 0.0103, 0.5011, 0.822], ["O", 0.5903, 0.0654, 0.5619], ["O", 0.1965, 0.8631, 0.5913], ["Ta", 0.6821, 0.2505, 0.8338], ["O", 0.1032, 0.4169, 0.5812], ["Ga", 0.3744, 0.5853, 0.751], ["Ga", 0.0998, 0.8791, 0.552], ["O", 0.7723, 0.3428, 0.7899], ["O", 0.0373, 0.6477, 0.8064], ["O", 0.3049, 0.3039, 0.6], ["O", 0.6924, 0.7721, 0.6896], ["O", 0.0513, 0.524, 0.9495], ["O", 0.2888, 0.7245, 0.6692], ["O", 0.3442, 0.0602, 0.5388], ["Ga", 0.3095, 0.8827, 0.9294], ["O", 0.8747, 0.9509, 0.6079], ["Ga", 0.3952, 0.4189, 0.5877], ["O", 0.1581, 0.4889, 0.8382], ["O", 0.9581, 0.1725, 0.762], ["O", 0.9489, 0.5671, 0.576], ["O", 0.6937, 0.6275, 0.6026], ["O", 0.6858, 0.7036, 0.4926], ["Ga", 0.3251, 0.872, 0.7545], ["O", 0.3986, 0.2955, 0.9096], ["O", 0.7039, 0.9403, 0.7503], ["O", 0.3555, 0.8847, 0.4624], ["O", 0.6682, 0.1409, 0.7972], ["O", 0.3734, 0.8619, 0.9777], ["Ta", 0.4316, 0.9199, 0.8432], ["O", 0.4338, 0.857, 0.5691], ["O", 0.9029, 0.9098, 0.6974], ["Ga", 0.4425, 0.7413, 0.6821], ["O", 0.5874, 0.2122, 0.8739], ["O", 0.8986, 0.3473, 0.55], ["O", 0.4408, 0.8671, 0.7132], ["O", 0.3226, 0.0417, 0.6607], ["O", 0.5272, 0.7299, 0.6398], ["Ga", 0.6038, 0.5323, 0.7258], ["O", 0.1311, 0.1706, 0.562], ["Ga", 0.4595, 0.1397, 0.5634], ["Ga", 0.9865, 0.7358, 0.7691], ["O", 0.2579, 0.5324, 0.7218], ["Ta", 0.7119, 0.4939, 0.8203], ["Ta", 0.7848, 0.8384, 0.7238], ["O", 0.3889, 0.1002, 0.8343], ["O", 0.6702, 0.0405, 0.6418], ["O", 0.1053, 0.6548, 0.6314], ["Ga", 0.1413, 0.1153, 0.9253], ["Ga", 0.1007, 0.1852, 0.7404], ["Ta", 0.1418, 0.6519, 0.9382], ["Ta", 0.7334, 0.9988, 0.5941], ["Ga", 0.352, 0.2156, 0.8673], ["O", 0.1199, 0.661, 0.4829], ["O", 0.8919, 0.9051, 0.4678], ["O", 0.9369, 0.3019, 0.9243], ["O", 0.3471, 0.3268, 0.8301], ["Ga", 0.3894, 0.4463, 0.9287], ["O", 0.5497, 0.4519, 0.9232], ["O", 0.9483, 0.5361, 0.4994], ["Ga", 0.243, 0.3999, 0.6966], ["O", 0.9946, 0.2873, 0.6278], ["Ga", 0.5378, 0.7623, 0.5873], ["O", 0.2618, 0.7428, 0.9113], ["O", 0.5952, 0.226, 0.9601], ["O", 0.2104, 0.8675, 0.7201], ["Ga", 0.6136, 0.6013, 0.5181], ["O", 0.0144, 0.2967, 0.8379], ["Ga", 0.6339, 0.0246, 0.5125], ["O", 0.8168, 0.1665, 0.8643], ["Ga", 0.1875, 0.7815, 0.634], ["Ga", 0.0157, 0.3691, 0.6733], ["Ga", 0.179, 0.5255, 0.6094], ["O", 0.6999, 0.5145, 0.6876], ["O", 0.5116, 0.1278, 0.6971], ["O", 0.3027, 0.7155, 0.7583], ["O", 0.2471, 0.2302, 0.5002], ["O", 0.3927, 0.9551, 0.8948], ["O", 0.838, 0.38, 0.4645], ["O", 0.5484, 0.4116, 0.5834], ["O", 0.5015, 0.681, 0.9275], ["O", 0.757, 0.9586, 0.5347], ["O", 0.9931, 0.4241, 0.7755], ["O", 0.0559, 0.7264, 0.7213], ["O", 0.1816, 0.1758, 0.6401], ["O", 0.699, 0.2779, 0.5166], ["O", 0.8822, 0.8526, 0.9761], ["O", 0.8788, 0.3381, 0.7038], ["O", 0.7463, 0.7157, 0.9186], ["O", 0.2095, 0.9283, 0.517], ["Ga", 0.4926, 0.2779, 0.7124], ["Ga", 0.3422, 0.6136, 0.5491], ["Ga", 0.7013, 0.7337, 0.6379], ["O", 0.5152, 0.9366, 0.5008], ["Ga", 0.7546, 0.3827, 0.6729], ["O", 0.3448, 0.0305, 0.7475], ["O", 0.854, 0.9118, 0.8933], ["Ga", 0.8735, 0.7928, 0.9252], ["O", 0.2034, 0.1737, 0.8784], ["Ta", 0.3715, 0.893, 0.5212], ["Ta", 0.1796, 0.0938, 0.5201], ["O", 0.895, 0.4019, 0.9878], ["O", 0.8335, 0.9894, 0.8164], ["O", 0.1205, 0.1005, 0.4671], ["O", 0.7118, 0.4926, 0.5406], ["O", 0.5051, 0.6447, 0.5536], ["O", 0.3917, 0.5079, 0.7958], ["O", 0.2077, 0.9871, 0.9448], ["Ga", 0.8212, 0.221, 0.5436], ["Ga", 0.8902, 0.3227, 0.758], ["O", 0.2636, 0.5418, 0.947], ["O", 0.7756, 0.3878, 0.6185], ["O", 0.358, 0.3025, 0.6842], ["O", 0.1178, 0.3128, 0.7133], ["O", 0.6525, 0.5582, 0.7764], ["O", 0.6266, 0.2892, 0.6766], ["Ga", 0.5862, 0.3671, 0.5307], ["Ga", 0.9014, 0.3035, 0.8716], ["Ga", 0.3411, 0.1357, 0.7844], ["Ga", 0.392, 0.677, 0.8896], ["Ga", 0.8357, 0.4409, 0.5142], ["Ga", 0.9553, 0.6237, 0.6266], ["O", 0.9564, 0.474, 0.8786], ["O", 0.7903, 0.1397, 0.5847], ["O", 0.3896, 0.3948, 0.9811], ["O", 0.5752, 0.9399, 0.8262], ["O", 0.0267, 0.0561, 0.8318], ["Ga", 0.6878, 0.9946, 0.7992], ["O", 0.088, 0.8999, 0.6573], ["Ga", 0.0664, 0.9027, 0.7176], ["O", 0.3668, 0.5312, 0.8809], ["Ga", 0.9371, 0.875, 0.6456], ["Ga", 0.3342, 0.2028, 0.6414], ["O", 0.1878, 0.1757, 0.7863]]}, "definitions": "The barrier for holes is the channel's valence edge less the insulator's, and that for electrons is the insulator's conduction edge less the channel's. By our own rule, the glass's valence edge passes over one filled level for every 20 anions, which in oxides usually puts it 0.2 to 0.7 eV under the highest, and with nitrogen can put it further. Its conduction edge passes over up to as many empty levels that are spread over fewer than ten atoms.", "run_times": ["r²SCAN and HSE06 on the channel's crystal in our DFT code (8 atoms): 52 s on 16 vCPUs (AMD EPYC).", "melt, quench and vibrations of the glass with PET-MAD, 6 runs (119 atoms): 1,304 to 4,100 s each on 4 vCPUs (AMD EPYC, Intel Xeon).", "r²SCAN relaxation of the glass in our DFT code, 6 runs (119 atoms): 457 to 924 s each on 16 vCPUs (AMD EPYC, Intel Xeon).", "levels of the glass in our DFT code, once with HSE06 and twice with dielectric-dependent PBE0, 6 runs (119 atoms): 410 to 1,255 s each on 16 vCPUs (AMD EPYC, Intel Xeon).", "melt and quench of the insulator on the channel with PET-MAD, 10 runs (273 atoms): 651 to 1,798 s each on 16 vCPUs (AMD EPYC, Intel Xeon).", "r²SCAN relaxation of the stack in our DFT code, 10 runs (273 atoms): 315 to 764 s each on 16 vCPUs (AMD EPYC, Intel Xeon)."]}